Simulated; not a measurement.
{"material": "amorphous SiO₂/largely crystalline HfO₂ with an oxide layer of 50% Ge and 50% Ho", "family": "dipole layers between amorphous silica and largely crystalline hafnia", "design": {"dopant": "Ho", "codopant": "Ge", "share": 50}, "added_cations_1e14_per_cm2": {"Ge": 3.63, "Ho": 3.63}, "method": "Learned potentials made this structure. NEP89 quenched the two films, and PET-MAD relaxed them, and then, with every mass set to 25 u, melted the middle of the stack at 5000 K, held it at 3200 K for 4.5 ps, cooled it to 1400 K in 9 ps and then to 100 K, and relaxed it. r²SCAN in our DFT code at 500 eV (PAW, Γ point, dipole correction) then relaxed it for up to 12 steps, towards 0.12 eV/Å. Atoms tagged 0 stayed where the potentials put them, and those tagged 2 moved as one body. The undoped stacks' and crystalline oxides' values were calculated beforehand in our DFT code, with the same PAW files. A threshold shift is the vacuum step of a blank, which is the same stack with a layer of HfO₂, less this stack's. The learned potential is poor for open 4f shells, so it melted Y in place of Ho, and only the DFT relaxation tells the two apart. There Ho is trivalent, with its 4f electrons held in the core, so their levels are left out of the gap.", "check_against_measurements": "This method missed its check: for six elements, differences between mean shifts were 0.32 V off, where 0.25 was allowed and predicting no change gives 0.44. That supports a large change's direction, and not its size. The other quantities are unchecked. No measured shift was compared for Ge. No measured shift was compared for Ho.", "limits": "There is no silicon channel, gate metal or fixed charge, and the layer was put at the interface by hand. The potentials have no explicit long-range electrostatics. PET-MAD's energies favour large dipoles more than r²SCAN's do, so it probably exaggerates differences between layers. The slab's free faces can set its gap. The melt's height is fixed by an assumed volume for each oxide, which the added thickness mostly repeats.", "note": "This is one small glass. Its step scatters from glass to glass by 0.6 to 1.2 V, depending on the layer, so only the mean of many is a prediction. A state's shares are as our DFT code divides it among the atoms, and another division would give other shares.", "caution": "Some of these results are doubtful; see the notes after them.", "zero_of_the_shifts": "The blank only adds HfO₂ to HfO₂, which should shift nothing, yet its vacuum step lies 0.26 ± 0.05 V from that of the stack with no layer, for an unknown cause. So the zero of these shifts is unsure by about that much, and those from the blank were mostly more negative than the measured ones. This layer's mean shift is negative from the blank and positive from the stack with no layer, so the calculation doesn't show which way it moves a threshold.", "threshold_shift_of_all_cells_V": {"mean": -0.225, "standard_error": 0.069, "cells": 126, "mean_from_the_stack_with_no_layer": 0.033}, "r2SCAN": {"vacuum_step_hafnia_less_silica_eV": -0.745, "slab_gap_eV": 3.68, "highest_filled_state_shares": {"O": 0.96, "Si": 0.0, "Hf": 0.03, "Ho": 0.0, "Ge": 0.01}, "lowest_empty_state_shares": {"O": 0.54, "Si": 0.04, "Hf": 0.18, "Ho": 0.02, "Ge": 0.23}, "threshold_shift_V": -0.545, "largest_force_left_eV_per_angstrom": 0.111, "dopants": {"Ge": {"effective_coordination_number": 4.11, "oxygen_bond_angstrom": 1.779, "share_of_its_oxygens_on_Si": 0.12, "share_of_its_oxygens_on_Hf": 0.75}, "Ho": {"effective_coordination_number": 5.43, "oxygen_bond_angstrom": 2.279, "share_of_its_oxygens_on_Si": 0.41, "share_of_its_oxygens_on_Hf": 0.53}}, "Si_O_Si_bridges": 42, "oxygens_on_one_Si": 12, "O_O_bonds": 0}, "structure_from_the_learned_potentials": {"cell_angstrom": [10.5, 10.5, 29.0], "elements": "O Si O Si O O O Si Si Si Si O O O O O O O Si O O O O O O O O Si Si O O O Si Si Si Si O O O O O Si O Si Si O O Si O O O Si Si Si O O Si O O O O O O O O O O Si Si O O Si O O O Hf Hf O O O O Hf Hf O O Hf O O O Hf Hf O Hf O O O O O O Hf Hf Hf O Hf Hf O O O O O O O O O Hf Hf Hf O O O O Hf Hf O O O Hf O O Hf O Hf Hf O Hf O O O O Hf O O O O O Ho O Ge Ge O O O Ge O O Ho O Ho O Ge O O Ho O O O", "tags": "0001110010001000011100110010001011000011000011100001111111001111101111101221112211222212211111211122221112111111111222212222221111212121221222221111111111111111111111", "positions_angstrom": [[5.39, 8.342, 5.803], [2.246, 3.444, 5.886], [2.34, 6.485, 7.871], [3.622, 8.954, 10.868], [9.14, 5.285, 10.63], [7.01, 6.831, 12.84], [1.194, 2.421, 5.169], [0.856, 8.887, 6.385], [7.856, 4.392, 10.059], [4.861, 2.137, 6.501], [2.404, 6.354, 6.242], [0.125, 1.775, 7.494], [9.606, 9.615, 10.374], [1.341, 10.381, 5.948], [5.27, 7.155, 8.118], [6.27, 3.005, 6.513], [5.158, 4.375, 8.361], [3.435, 3.84, 10.168], [2.148, 1.05, 10.964], [0.617, 6.546, 14.406], [3.773, 2.955, 5.594], [7.704, 4.504, 8.397], [9.379, 10.369, 12.969], [3.195, 4.664, 12.878], [3.962, 6.274, 5.873], [1.108, 8.76, 7.982], [2.522, 8.082, 10.029], [6.443, 4.4, 7.366], [5.823, 9.786, 6.416], [7.312, 9.922, 5.827], [7.318, 0.351, 10.3], [1.628, 7.661, 5.646], [4.19, 5.086, 14.08], [6.946, 1.801, 10.907], [0.986, 2.712, 8.474], [5.941, 8.342, 8.974], [6.418, 5.698, 6.374], [5.719, 9.681, 8.045], [3.395, 0.074, 10.609], [3.579, 8.619, 12.423], [4.353, 1.982, 8.052], [0.433, 1.247, 5.99], [5.031, 0.62, 5.943], [8.786, 10.09, 6.38], [10.304, 9.668, 11.845], [5.1, 8.544, 10.327], [5.654, 4.6, 13.58], [1.553, 7.498, 8.884], [9.752, 8.802, 6.117], [9.444, 0.815, 5.528], [1.853, 4.984, 5.551], [2.611, 3.882, 11.584], [0.184, 5.128, 10.132], [6.879, 5.196, 12.673], [1.101, 0.126, 11.733], [2.445, 2.314, 11.97], [9.102, 2.82, 16.281], [5.567, 2.368, 10.274], [0.121, 3.906, 9.121], [8.699, 10.322, 7.996], [7.522, 8.365, 9.342], [6.65, 4.916, 11.033], [8.431, 1.724, 15.081], [0.409, 6.6, 9.548], [1.581, 1.747, 9.615], [2.088, 3.343, 7.485], [1.211, 4.731, 11.323], [8.292, 9.822, 9.483], [4.583, 3.123, 9.232], [8.115, 2.827, 10.42], [9.141, 8.023, 19.554], [5.295, 6.881, 6.516], [8.339, 9.802, 16.854], [7.756, 0.489, 23.827], [7.428, 9.239, 22.014], [7.95, 7.857, 17.739], [7.376, 0.522, 18.296], [1.025, 7.253, 20.156], [10.197, 0.494, 23.776], [4.9, 9.245, 21.817], [0.655, 9.402, 18.385], [4.605, 5.53, 19.709], [1.066, 3.989, 22.302], [2.505, 3.988, 23.829], [4.947, 7.494, 23.776], [8.902, 5.739, 23.402], [8.019, 4.006, 16.427], [7.756, 3.989, 23.831], [2.179, 2.239, 22.015], [10.114, 2.284, 19.663], [9.086, 10.108, 14.907], [6.038, 4.066, 20.197], [7.276, 4.202, 18.258], [6.157, 0.552, 20.163], [2.506, 0.488, 23.828], [6.32, 2.34, 18.264], [3.591, 3.696, 19.147], [0.819, 0.41, 20.259], [7.428, 2.24, 22.015], [3.651, 5.738, 23.404], [3.652, 9.237, 23.402], [6.316, 3.99, 22.304], [0.491, 9.296, 15.168], [10.015, 5.685, 19.672], [1.628, 7.514, 18.2], [2.178, 9.239, 22.014], [0.698, 3.993, 20.25], [5.357, 7.41, 20.097], [8.901, 0.401, 19.719], [8.218, 6.012, 18.534], [8.812, 3.851, 19.58], [5.608, 5.356, 17.928], [3.642, 0.689, 19.756], [4.251, 9.53, 15.016], [4.884, 2.289, 19.716], [1.065, 0.489, 22.303], [8.902, 2.24, 23.404], [10.197, 3.994, 23.773], [10.151, 2.246, 21.818], [6.864, 9.042, 18.853], [7.757, 7.489, 23.828], [1.066, 7.489, 22.3], [8.902, 9.239, 23.403], [2.506, 7.488, 23.827], [10.15, 9.248, 21.817], [10.15, 5.748, 21.817], [4.962, 9.347, 19.591], [5.441, 10.454, 17.515], [3.015, 1.027, 16.766], [2.151, 0.312, 18.508], [2.178, 5.738, 22.014], [4.369, 6.473, 16.606], [6.316, 7.489, 22.303], [3.198, 8.934, 18.632], [6.315, 0.488, 22.302], [6.182, 7.477, 16.394], [7.429, 5.738, 22.016], [10.197, 7.494, 23.773], [2.551, 7.479, 16.303], [3.651, 2.238, 23.404], [4.901, 2.245, 21.82], [4.946, 3.993, 23.775], [4.947, 0.491, 23.775], [4.9, 5.748, 21.819], [6.766, 1.849, 12.533], [2.438, 8.306, 14.186], [5.399, 1.7, 15.182], [10.037, 9.509, 19.881], [6.807, 1.398, 14.205], [8.928, 1.936, 17.688], [1.141, 2.098, 18.38], [8.73, 7.999, 14.716], [10.349, 7.633, 15.488], [8.302, 4.665, 13.159], [3.309, 6.27, 18.355], [9.38, 6.535, 12.903], [10.022, 7.473, 17.145], [6.073, 8.206, 14.29], [7.065, 10.163, 14.295], [4.507, 0.388, 16.098], [4.291, 6.721, 14.364], [0.221, 8.189, 12.293], [1.888, 3.83, 17.333], [0.123, 3.221, 16.065], [0.786, 5.537, 18.115], [3.762, 4.695, 15.631]]}, "structure_after_r2SCAN": {"cell_angstrom": [10.5, 10.5, 29.0], "elements": "O Si O Si O O O Si Si Si Si O O O O O O O Si O O O O O O O O Si Si O O O Si Si Si Si O O O O O Si O Si Si O O Si O O O Si Si Si O O Si O O O O O O O O O O Si Si O O Si O O O Hf Hf O O O O Hf Hf O O Hf O O O Hf Hf O Hf O O O O O O Hf Hf Hf O Hf Hf O O O O O O O O O Hf Hf Hf O O O O Hf Hf O O O Hf O O Hf O Hf Hf O Hf O O O O Hf O O O O O Ho O Ge Ge O O O Ge O O Ho O Ho O Ge O O Ho O O O", "tags": "0001110010001000011100110010001011000011000011100001111111001111101111101221112211222212211111211122221112111111111222212222221111212121221222221111111111111111111111", "positions_angstrom": [[5.39, 8.342, 5.803], [2.246, 3.444, 5.886], [2.34, 6.485, 7.871], [3.633, 8.907, 10.87], [9.096, 5.292, 10.594], [6.761, 6.804, 12.698], [1.194, 2.421, 5.169], [0.856, 8.887, 6.385], [7.827, 4.358, 10.048], [4.861, 2.137, 6.501], [2.404, 6.354, 6.242], [0.125, 1.775, 7.494], [9.644, 9.464, 10.297], [1.341, 10.381, 5.948], [5.27, 7.155, 8.118], [6.27, 3.005, 6.513], [5.158, 4.375, 8.361], [3.4, 3.785, 10.124], [2.103, 0.999, 10.942], [0.338, 6.365, 14.178], [3.773, 2.955, 5.594], [7.704, 4.504, 8.397], [9.217, 10.198, 12.821], [3.089, 4.569, 12.795], [3.962, 6.274, 5.873], [1.108, 8.76, 7.982], [2.529, 8.046, 10.035], [6.443, 4.4, 7.366], [5.823, 9.786, 6.416], [7.312, 9.922, 5.827], [7.365, 0.311, 10.285], [1.628, 7.661, 5.646], [4.047, 4.951, 14.007], [6.947, 1.762, 10.858], [0.986, 2.712, 8.474], [5.941, 8.342, 8.974], [6.418, 5.698, 6.374], [5.719, 9.681, 8.045], [3.352, 0.015, 10.636], [3.648, 8.51, 12.412], [4.353, 1.982, 8.052], [0.433, 1.247, 5.99], [5.031, 0.62, 5.943], [8.786, 10.09, 6.38], [10.285, 9.591, 11.791], [5.117, 8.552, 10.326], [5.531, 4.531, 13.511], [1.553, 7.498, 8.884], [9.752, 8.802, 6.117], [9.444, 0.815, 5.528], [1.853, 4.984, 5.551], [2.535, 3.809, 11.511], [0.147, 5.137, 10.11], [6.725, 5.172, 12.601], [1.018, 0.124, 11.708], [2.4, 2.255, 11.932], [8.821, 2.634, 16.079], [5.584, 2.331, 10.206], [0.121, 3.906, 9.121], [8.699, 10.322, 7.996], [7.523, 8.329, 9.31], [6.573, 4.852, 10.957], [8.177, 1.521, 14.906], [0.387, 6.609, 9.531], [1.573, 1.707, 9.584], [2.088, 3.343, 7.485], [1.172, 4.7, 11.27], [8.312, 9.772, 9.463], [4.585, 3.114, 9.216], [8.122, 2.803, 10.408], [8.774, 7.824, 19.29], [5.295, 6.881, 6.516], [8.042, 9.611, 16.653], [7.38, 0.272, 23.554], [7.052, 9.022, 21.74], [7.606, 7.663, 17.478], [7.034, 0.324, 18.067], [0.653, 7.056, 19.895], [9.82, 0.277, 23.503], [4.523, 9.029, 21.544], [0.318, 9.206, 18.141], [4.25, 5.325, 19.453], [0.689, 3.772, 22.029], [2.129, 3.771, 23.556], [4.57, 7.277, 23.502], [8.525, 5.522, 23.129], [7.699, 3.785, 16.193], [7.38, 3.772, 23.558], [1.802, 2.022, 21.742], [9.761, 2.08, 19.395], [8.843, 9.908, 14.761], [5.675, 3.847, 19.922], [6.926, 4.019, 18.009], [5.8, 0.351, 19.89], [2.13, 0.271, 23.555], [5.995, 2.143, 17.993], [3.259, 3.489, 18.842], [0.467, 0.213, 19.988], [7.052, 2.024, 21.742], [3.274, 5.522, 23.13], [3.275, 9.021, 23.129], [5.939, 3.774, 22.031], [0.261, 9.13, 15.024], [9.665, 5.463, 19.395], [1.28, 7.309, 17.967], [1.802, 9.022, 21.741], [0.339, 3.78, 19.978], [4.996, 7.205, 19.83], [8.543, 0.185, 19.481], [7.891, 5.809, 18.24], [8.448, 3.655, 19.324], [5.294, 5.237, 17.698], [3.282, 0.473, 19.512], [3.826, 9.41, 14.862], [4.535, 2.071, 19.435], [0.688, 0.272, 22.03], [8.526, 2.023, 23.131], [9.82, 3.778, 23.5], [9.774, 2.029, 21.545], [6.501, 8.834, 18.585], [7.38, 7.272, 23.555], [0.689, 7.272, 22.027], [8.525, 9.022, 23.13], [2.129, 7.271, 23.554], [9.773, 9.032, 21.544], [9.773, 5.531, 21.544], [4.607, 9.14, 19.317], [5.098, 10.286, 17.281], [2.707, 0.996, 16.574], [1.802, 0.129, 18.257], [1.802, 5.521, 21.741], [4.063, 6.385, 16.432], [5.939, 7.272, 22.03], [2.878, 8.746, 18.296], [5.938, 0.272, 22.029], [5.851, 7.382, 16.117], [7.052, 5.522, 21.743], [9.82, 7.277, 23.5], [2.148, 7.272, 16.042], [3.274, 2.021, 23.131], [4.524, 2.028, 21.547], [4.57, 3.776, 23.502], [4.57, 0.274, 23.502], [4.523, 5.531, 21.546], [6.674, 1.808, 12.454], [2.124, 8.105, 13.958], [5.104, 1.522, 14.948], [9.681, 9.296, 19.622], [6.57, 1.218, 14.07], [8.633, 1.735, 17.471], [0.812, 1.91, 18.146], [8.541, 7.848, 14.528], [10.149, 7.445, 15.323], [8.174, 4.713, 13.079], [2.96, 6.095, 18.136], [9.153, 6.57, 12.749], [9.72, 7.257, 16.946], [5.592, 8.163, 13.986], [6.813, 9.98, 14.064], [4.152, 0.278, 15.897], [3.996, 6.582, 14.232], [0.322, 8.152, 12.265], [1.609, 3.615, 17.117], [-0.165, 3.041, 15.86], [0.472, 5.312, 17.872], [3.584, 4.532, 15.516]]}, "notes_on_the_results": {"known_limit": "Where our DFT code holds a lanthanide's 4f shell in the core, it uses pslibrary's PAW files with an added f projector. That projector was set by agreement with VASP, so a repeat in VASP isn't wholly independent. "}, "run_times": ["melt and quench of 2 cells with the learned potential PET-MAD, 64 runs (166 atoms): 2,345 to 5,804 s each on 4 vCPUs (AMD EPYC, Intel Xeon).", "r²SCAN relaxation in our DFT code, 127 runs (166 atoms): 104 to 1,293 s each on 16 vCPUs (AMD EPYC, Intel Xeon).", "HSE06 single point in our DFT code, 4 runs (166 atoms): 643 to 992 s each on 16 vCPUs (AMD EPYC)."]}